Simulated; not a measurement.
{"formula": "Ba2ScTaO6", "space_group": "Fm-3m", "property": "point defect", "of": {"defect": "K on Ba's site"}, "method": {"name": "HSE06 supercell at one k-point, with the atoms held where r²SCAN left them after a search in PBEsol, and corrected for its size", "program": "VASP 6.6.1, with our DFT code for the band gap and the permittivities, and pydefect 0.10.1 for the correction"}, "notes": ["Charges from +1 to −1 were calculated, in a supercell of 60 atoms whose images lie 10.1 Å apart. There, at one mean-value k-point, away from Γ, VASP relaxed nine defect structures with PBEsol, and then, with r²SCAN, the best at each charge that the defect held. A relaxation stops, often at its first step in the second functional, once it is predicted to gain under 4 meV more in the first or 8 meV in the second, and that gain is counted. One that runs out of steps may have up to 50 meV left. The size correction (after Kumagai and Oba) uses a static permittivity of 38.", "This K has no valence electron left to give once the defect's charge is −1, so at +1 the further holes are on the host's atoms. Only the nearest neighbours are listed, so longer bonds may be left out.", "In such a compound of Ta, HSE06's gap may be too wide as well as too narrow, and the levels' depths err with it.", "The remaining notes are on the crystal's structure and ground state.", "In a wide-gap oxide of Ti, V, Nb, Ta, Mo or W, the gap in r²SCAN is typically 0 to 15% below the measured edge of absorption, by our tests."], "caution": "Some of these results are doubtful; see the notes after them.", "values": {"host_band_gap_eV": 4.66, "stable_charges": null, "transition_levels": [{"charges": "+1/-1", "above_valence_band_eV": null, "below_conduction_band_eV": null}]}, "structure": {"cell": {"a": 8.237}, "sites": [["Ba", "8c", 0.25, 0.25, 0.25], ["Sc", "4a", 0, 0, 0], ["Ta", "4b", 0.5, 0.5, 0.5], ["O", "24e", 0.2574, 0, 0]], "relaxed_in": "r²SCAN", "starting_structure": "a calculated one from the Materials Project"}, "ground_state": {"method": "r²SCAN", "program": "our DFT code", "energy_above_hull_meV_per_atom": 0, "magnetic_order": "none"}, "notes_on_the_results": {"notes": ["VASP then ran HSE06 on three of the defect's structures and on the perfect cell, with the atoms held. Those are the states that were stable in r²SCAN or might become so, and the hybrid hasn't tested any other charge. The valence-band top is the perfect cell's highest level, moved by r²SCAN's step from its k-point to the true top, and the gap of 4.7 eV is HSE06's by our DFT code. These values leave out spin–orbit coupling, which narrows the ground state's gap by 0.07 eV.", "The study in r²SCAN has these doubts. A hole traps itself beside it by 0.48 eV, and in the perfect crystal by 0.33 eV, so the defect hardly binds it, and the energy and levels at a charge of 0 aren't counted. The hybrid ran only on its structures, so a level beside a charge of 0 isn't settled here either.", "As the Fermi level rises through the gap, the defect's charge seems to go from +1 to −1. (+1/−1) isn't settled: at a charge of 0, the study in r²SCAN, with self-interaction taken out, traps its hole, and the hybrid binds it less than that study does, and by under 0.6 eV if at all, on a structure from that study. Whatever that state's energy, the charges +1 and −1 cross 0.27 eV above the valence-band top and 4.39 eV below the conduction-band bottom, so the acceptor level is at least that deep. The charge of +1 may not be stable at all, since the state at a charge of 0 may lie lower.", "Counting from the valence-band top, the study from r²SCAN's energies, in the same gap, has (0/−1) at 0.48 eV. That study's energy at a charge of 0 isn't plain r²SCAN's, whose self-interaction tends to spread a carrier. The trapped hole's energy is taken from its orbital, as calculated in the same structure without that carrier. Not all of that study's levels are settled.", "At a charge of −1, it has 12 O at 2.96 Å, 4 Sc at 3.55 Å and 4 Ta at 3.55 Å, where Ba had 12 O at 2.91 Å, 4 Sc at 3.57 Å and 4 Ta at 3.57 Å. At a charge of +1, it has 11 O at 2.58 to 3.09 Å, where Ba had 12 O at 2.91 Å (of which 1 O is now 3.17 Å away), and one O atom has moved 0.9 Å towards the defect's site, and two O have formed a bond of 1.54 Å.", "At a charge of +1, HSE06 leaves a force of 0.8 eV/Å, net of any in the perfect cell, on an atom, so that state might gain up to some tenths of an eV by relaxing. With self-interaction taken out, the study in r²SCAN traps a hole 0.48 eV from the valence-band top, at a charge of 0. Methods can differ by half an eV or more on such a carrier, even on one structure.", "These further numbers aren't settled. A state at a charge of 0 isn't counted, since a carrier is bound less than in r²SCAN with its self-interaction taken out. If it is counted, then by HSE06's own states, at +1, 0 and −1, the metastable (0/−1) lies 0.24 eV above the valence-band top.", "No starting structure put a second hole into the first one's distortion, so a state with two may lie lower than any here, which would deepen its level or add one."], "on_the_method": {"known_error": "Only two deep acceptors' levels were checked, which were 0.06 and 0.13 eV deeper than measured."}}, "run_times": {"this_property": ["Our DFT code, HSE06 single point (10 atoms, 4×4×4 k-mesh): 11 s on 16 vCPUs (AMD EPYC).", "Our DFT code, r²SCAN single point with band energies (10 atoms, 5×5×5 k-mesh, bands at 4 k-points): 7 s on 4 vCPUs (AMD EPYC).", "Our DFT code, r²SCAN DFPT Γ-point phonons, permittivity and Born charges with their ground state (10 atoms, 4×4×4 k-mesh, further k-points of its own for the field's response): 33 s on 4 vCPUs (AMD EPYC).", "pydefect, finite-size charge corrections, 14 runs: 2 to 4 s each on 4 vCPUs, summing to 40 s.", "Its runs, timed or not, include those on the perfect crystal, and the semilocal search for the defect's structures."]}}